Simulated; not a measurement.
{"formula": "CeFe2Br8", "space_group": "C2/m", "property": "orbital make-up of the electronic states", "method": {"name": "r²SCAN+U+rVV10 (U = 2.5 eV on Fe), with Löwdin's projections of the states", "program": "our DFT code", "known_error": "In our tests on eleven compounds of Cr to Ni, VASP's U, which acts on other orbitals than our DFT code's, gave the d states 1 to 9 points more of the valence edge, in one made the lowest empty state another band's, and moved the d states' centre up by up to 0.4 eV and the anion's p down by up to 0.6 in the five where those were compared, while another choice of orbitals often changes a share by 10 to 60% of itself."}, "notes": ["Our DFT code projects the states on free atoms' orbitals, made orthogonal by Löwdin's method, and our own script averages over energy, so counts and shares are approximate.", "A shell's centre is the mean energy of the middle 80% of its filled states, over all its element's atoms, and its marks are the means around their 10% and 90% points. Its count includes its share of the bonds, so a formally empty shell has one too.", "Energies are from the valence-band top, and states are counted down to −12 eV, or −17 for Ce 5d and Br 4p. A shell may have gaps between its marks, so its centre is a mean and needn't be a level. Weight in a distant band can pull a mark far out, and the centre too.", "The U lowers the filled states of the shell that it acts on and raises the empty ones, so these figures depend on its size.", "The shares of the highest filled and the lowest empty state are means over any states that are degenerate with them. Those within 0.3 eV can differ, since a flatter band nearby can outweigh that state.", "The rest of the states lies in shells that aren't named, such as most elements' outer s, or in no orbital, as between the atoms. Most metals' empty p shells aren't projected on, so their neighbours' counts and shares take in part of that weight.", "The d shell of Ce is wide enough to take in part of the neighbours' states, so its weight in the filled states can be too high.", "These states are calculated without spin–orbit coupling, which would split Br 4p and Ce 4f.", "The remaining notes are on the crystal's structure and ground state.", "r²SCAN leaves the 4f electron of trivalent Ce at the Fermi level, which can make an insulator a metal. A partly filled 4f shell has several states in r²SCAN, and a calculation can end in one that is up to 0.1 eV per atom above the lowest.", "Beside the open 4f shell of trivalent Ce, Eu or Yb, the gap in r²SCAN+U+rVV10 usually opens at the 4f levels, and was 4 to 8 times too narrow in our tests on five oxides.", "r²SCAN+U+rVV10 can choose the wrong magnetic order, or give one to a crystal that really has none."], "caution": "The crystal's structure or ground state is in some doubt; see the notes after the results.", "structure": {"cell": {"a": 13.714, "b": 7.885, "c": 6.492, "beta": 91.27}, "sites": [["Ce", "2a", 0, 0, 0], ["Fe", "4i", 0.1812, 0, 0.6243], ["Br", "4i", 0.1748, 0, 0.2419], ["Br", "4i", 0.342, 0, 0.745], ["Br", "8j", 0.0834, 0.2451, 0.7443]], "relaxed_in": "r²SCAN+U+rVV10 (U = 2.5 eV on Fe)", "starting_structure": "a calculated one from the Alexandria database"}, "values": {"filled_shells": {"Ce 5d": {"electrons_per_atom": 2.0, "centre_eV": null, "lower_mark_eV": null, "upper_mark_eV": -1.4}, "Ce 4f": {"electrons_per_atom": 1.0, "centre_eV": -0.99, "lower_mark_eV": -2.3, "upper_mark_eV": -0.1}, "Fe 3d": {"electrons_per_atom": 6.2, "centre_eV": -3.91, "lower_mark_eV": -5.2, "upper_mark_eV": -0.4}, "Br 4p": {"electrons_per_atom": 5.4, "centre_eV": -1.9, "lower_mark_eV": -3.5, "upper_mark_eV": -0.5}}, "shares_within_0.3_eV_of_the_valence_band_top_percent": {"Br 4p": 45, "Fe 3d": 41, "Ce 4f": 11, "Ce 5d": 2, "the rest": 1}, "shares_within_0.3_eV_of_the_conduction_band_bottom_percent": {"Ce 4f": 90, "Br 4p": 7, "Fe 3d": 3}, "shares_of_the_highest_filled_state_percent": {"Fe 3d": 63, "Br 4p": 28, "Ce 5d": 5, "Ce 4f": 2, "the rest": 2}, "shares_of_the_lowest_empty_state_percent": {"Ce 4f": 90, "Fe 3d": 7, "Br 4p": 3}}, "ground_state": {"method": "r²SCAN+U+rVV10", "program": "our DFT code", "energy_above_hull_meV_per_atom": 106, "magnetic_order": "antiferromagnetic"}, "notes_on_the_results": {"notes": ["Part of Ce 5d lies far down, among the s bands, which pull its lower mark down to −14.2 eV, and can pull its centre too, which comes out at −3.92 eV, so neither is given as a value.", "The remaining notes are on the crystal's structure and ground state.", "The crystal's relaxation moved far from the starting structure.", "The electrons with a U may settle in several states, and this is the lowest that a search found in this cell."]}, "run_times": {"this_property": ["Our DFT code, r²SCAN+U+rVV10 single point with density of states (22 atoms, 5×5×5 k-mesh, 9×9×9 k-mesh for the density of states, spin-polarised): 7.5 min on 16 vCPUs (Intel Xeon)."]}}